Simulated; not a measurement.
{"formula": "Ba2ZnMoO6", "space_group": "Fm-3m", "property": "point defect", "of": {"defect": "Eu on Ba's site"}, "method": {"name": "HSE06 supercell at one k-point, with the atoms held where r²SCAN left them after a search in PBEsol, and corrected for its size", "program": "VASP 6.6.1, with our DFT code for the band gap and the permittivities, and pydefect 0.10.1 for the correction", "known_error": "Levels of a 4f shell weren't checked against measurement, but in r²SCAN Eu's lay 1.1 and 2.9 eV nearer the valence band, in two crystals, than an empirical model of spectra puts them."}, "notes": ["VASP then ran HSE06 on four of the defect's structures and on the perfect cell, with the atoms held. Those are the states that were stable in r²SCAN or might become so, with any other spin that lay lowest in PBEsol but that neither of the two could hold, and the hybrid hasn't tested any other charge. The valence-band top is the perfect cell's highest level, moved by r²SCAN's step from its k-point to the true top, and the gap of 3.6 eV is HSE06's by our DFT code.", "Each charge's spin was set by Hund's rule. Only the nearest neighbours are listed, so longer bonds may be left out.", "In such a compound of Mo, HSE06's gap may be too wide as well as too narrow, and the levels' depths err with it.", "The remaining notes are on the crystal's structure and ground state.", "The gap in r²SCAN is typically 20 to 30% too narrow, by our tests."], "caution": "Some of these results are doubtful; see the notes after them.", "structure": {"cell": {"a": 8.111}, "sites": [["Ba", "8c", 0.25, 0.25, 0.25], ["Zn", "4a", 0, 0, 0], ["Mo", "4b", 0.5, 0.5, 0.5], ["O", "24e", 0.2626, 0, 0]], "relaxed_in": "r²SCAN", "starting_structure": "a calculated one from the Materials Cloud three-dimensional crystals database, as copied in the data set Massive Atomic Diversity"}, "values": {"host_band_gap_eV": 3.62, "stable_charges": null, "transition_levels": [{"charges": "+2/+1", "above_valence_band_eV": null, "below_conduction_band_eV": null}, {"charges": "+1/0", "above_valence_band_eV": null, "below_conduction_band_eV": null}]}, "ground_state": {"method": "r²SCAN", "program": "our DFT code", "energy_above_hull_meV_per_atom": 0, "magnetic_order": "none"}, "notes_on_the_results": {"notes": ["Charges from +3 to −1 were calculated, in a supercell of 60 atoms whose images lie 9.9 Å apart. There, at one mean-value k-point, away from Γ, VASP relaxed 19 defect structures with PBEsol, and then, with r²SCAN, the best at each charge that the defect held. A relaxation stops, often at its first step in the second functional, once it is predicted to gain under 4 meV more in the first or 8 meV in the second, and that gain is counted. One that runs out of steps may have up to 50 meV left. The size correction (after Kumagai and Oba) uses a static permittivity of 39.", "A carrier is widely spread in the hybrid. In so small a cell its exchange with itself and the size correction then make its level too deep, so that isn't settled.", "A charge of +3 isn't counted, since its last carriers are probably the band's own, which only so small a cell holds near the defect.", "As the Fermi level rises through the gap, the defect's charge seems to go from +3 to +2, then +1, then 0. (+3/+2) isn't settled, and came out 0.09 eV above the valence-band top and 3.54 eV below the conduction-band bottom. (+2/+1) isn't settled, and came out 0.10 eV above the valence-band top and 3.52 eV below the conduction-band bottom. (+1/0) isn't settled: at a charge of 0, a further electron may well be held like the one before it, but this method can't show by how much. It isn't known whether the defect can turn negative.", "Counting from the valence-band top, the study from r²SCAN's energies, in the same gap, has (+3/+1) at 0.29 eV; (+1/0) at 2.13 eV. Not all of that study's levels are settled.", "At a charge of +1, with six unpaired electrons and 98% of the atoms' spin on one Eu, it has 8 O at 2.45 to 2.85 Å, where Ba had 12 O at 2.87 Å (of which 4 O are now 3.13 Å away), and lies 0.4 Å off the site. At a charge of +2, with five unpaired electrons and 83% of the atoms' spin on one Eu, it has 9 O at 2.40 to 3.02 Å, where Ba had 12 O at 2.87 Å (of which 3 O are now 3.12 to 3.20 Å away), and lies 0.4 Å off the site. At a charge of +3, with four unpaired electrons and 72% of the atoms' spin on one Eu, it has 10 O at 2.47 to 2.98 Å, where Ba had 12 O at 2.87 Å (of which 2 O are now 3.10 Å away), and lies 0.3 Å off the site.", "At a charge of +3, HSE06 leaves a force of 1.7 eV/Å, net of any in the perfect cell, on an atom, so that state might gain up to some tenths of an eV by relaxing. At a charge of +2 a carrier has a wide orbital, which in so small a cell gains up to 0.16 eV too much by exchange with itself, so it may be bound that much less.", "Where Eu has a partly filled d or f shell, its levels are less sure, since its structures and spins come from semilocal functionals, and a hybrid too can misplace such a shell. At a charge of +3 the host's own atoms have taken moments in the hybrid, which the runs without spin lack. That can make it far too stable, so these levels and energies can't be trusted. Spin–orbit coupling is left out, though it is strong in the f shell of Eu. That near the valence-band top, and at so high a charge, (+3/+2) and (+2/+1) may not lie in the gap at all, given the error of the correction for the cell's size.", "These further numbers aren't settled. By HSE06's own states, at +3, +2, +1 and 0, (+1/0) lies 17.87 eV inside the conduction band. A level so far inside a band says little of the defect, since one of its two states is then far from the lowest at its charge. The energy of so spread a hole depends on the cell. At its one k-point, the perfect crystal's highest filled level lies 0.05 eV below the valence-band top, and the hole gains up to 0.16 eV by exchange with itself.", "In r²SCAN another spin lay about as low at a charge of +3. The hybrid may not have been run with that spin, so such a charge may be more stable than it seems here."]}, "run_times": {"this_property": ["Our DFT code, r²SCAN single point (10 atoms, 4×4×4 k-mesh): 4 s on 4 vCPUs (Intel Xeon 6975P-C).", "Our DFT code, HSE06 single point with band energies (10 atoms, 4×4×4 k-mesh, bands at 2 k-points): 24 s on 16 vCPUs (AMD EPYC).", "Our DFT code, r²SCAN single point with band energies (10 atoms, 5×5×5 k-mesh, bands at 4 k-points): 4 s on 4 vCPUs (AMD EPYC).", "Our DFT code, r²SCAN DFPT Γ-point phonons, permittivity and Born charges with their ground state (10 atoms, 5×5×5 k-mesh, further k-points of its own for the field's response): 19 s on 16 vCPUs (AMD EPYC).", "pydefect, finite-size charge corrections, 23 runs: 2 to 3 s each on 4 vCPUs, summing to 47 s.", "Its runs, timed or not, include those on the perfect crystal, and the semilocal search for the defect's structures."]}}